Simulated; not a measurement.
{"formula": "CuZn2InSe4", "space_group": "I-42m", "property": "electric field gradients and quadrupole couplings", "method": {"name": "r²SCAN", "program": "dft", "known_error": "In our tests on 74 crystals, 83 quadrupole couplings of various elements lay typically 10% from the measured ones, and within 25% four times in five, though small ones can be far off."}, "notes": ["The gradients are for atoms at rest. Vzz is the tensor's principal value of largest size. A coupling is the size of eQVzz/h, for the isotope's tabulated quadrupole moment Q (Stone, IAEA, INDC(NDS)-0833, 2021).", "Spin–orbit coupling is left out, which can move the gradients at and beside In. In our tests it moved some heavy elements' by next to nothing, and Bi's in Bi₂Se₃ by over half.", "The remaining notes are on the crystal's structure and ground state.", "r²SCAN puts Cu's and Ag's filled d levels too high, so such a compound's gap is typically 0.6 to 1.1 eV too narrow, and can close."], "structure": {"cell": {"a": 5.734, "c": 11.498}, "sites": [["Cu", "2a", 0, 0, 0], ["Zn", "4d", 0, 0.5, 0.25], ["In", "2b", 0, 0, 0.5], ["Se", "8i", 0.2356, 0.2356, 0.1284]], "relaxed_in": "r²SCAN", "starting_structure": "a calculated one from the Materials Project"}, "values": {"sites": {"Cu": {"Vzz_1e21_V_per_m2": -0.056, "asymmetry": 0.0, "Vzz_axis": "along c", "isotope": "63Cu", "quadrupole_coupling_size_MHz": 0.3, "highest_NQR_line_MHz": 0.15}, "Zn": {"Vzz_1e21_V_per_m2": 0.46, "asymmetry": 0.0, "isotope": "67Zn", "quadrupole_coupling_size_MHz": 1.36, "highest_NQR_line_MHz": 0.408}, "In": {"Vzz_1e21_V_per_m2": -0.95, "asymmetry": 0.0, "isotope": "115In", "quadrupole_coupling_size_MHz": 17.7, "highest_NQR_line_MHz": 2.95}, "Se": {"Vzz_1e21_V_per_m2": 10.8, "asymmetry": 0.79}}}, "ground_state": {"method": "r²SCAN", "program": "dft", "energy_above_hull_meV_per_atom": 5, "magnetic_order": "none"}, "notes_on_the_results": {"notes": ["By Löwdin's projections, Cu's d orbitals hold 9.84 electrons, and dxy + dx²−y² − (dxz + dyz)/2 − dz² is +0.02, with z along the axis of Vzz. These counts move charge from anions to cations, so they compare only between sites with like neighbours, and to about 0.03 electron. A positive imbalance makes Vzz more positive, but uneven p orbitals, which aren't counted, often outweigh it."]}, "run_times": {"this_property": ["r²SCAN single point with electric field gradients (8 atoms, 200 k-points): 14 s on 4 vCPUs (Intel Xeon).", "r²SCAN single point (8 atoms, 200 k-points): 10 s on 4 vCPUs (AMD EPYC).", "Together these used 96 vCPU-seconds."]}}